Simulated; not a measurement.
{"formula": "YIn2Sn", "space_group": "P4/mmm", "property": "plasma frequency and Fermi velocity", "method": {"name": "r²SCAN", "program": "The DFT code and BoltzTraP2 26.3.1", "known_error": "In our tests on 28 metals, its plasma frequencies missed the measured ones by 13% in the median and were mostly too high, most of all in the magnets Fe and FeSn, at 1.7 and 2.6 times the measured."}, "notes": ["BoltzTraP2 interpolated the bands from 1210 irreducible k-points. The sums over the Fermi surface are at 300 K, without spin–orbit coupling. The plasma frequency is Drude's, unscreened. All electrons are taken to have one mean free path λ, which isn't calculated. Correlations that make electrons heavier are left out.", "The remaining notes are on the crystal's structure and ground state.", "r²SCAN puts grey tin, the reference for Sn, about 0.1 eV per atom too far below white tin, the metal (against the real difference in Mehl et al., arXiv:2010.07168). So a metal's formation energy can be about 0.1 eV too high for each Sn atom, as our fit to measured intermetallics also finds, with a wide scatter. That changes its energy above the hull only where elemental Sn is a competing phase."], "structure": {"cell": {"a": 4.554, "c": 4.832}, "sites": [["Y", "1a", 0, 0, 0], ["In", "2e", 0, 0.5, 0.5], ["Sn", "1c", 0.5, 0.5, 0]], "relaxed_in": "r²SCAN", "starting_structure": "a calculated one, made by putting other elements into a structure from the Materials Project or the Crystallography Open Database and relaxing it with the learned potential PET-OMat"}, "values": {"plasma_frequency_eV": 6.68, "rms_fermi_velocity_1e5_m_per_s": 9.95, "resistivity_times_mean_free_path_1e-16_ohm_m2": 12.0, "lowest_plasma_frequency_eV": 6.53, "highest_plasma_frequency_eV": 6.99, "resistivity_times_mean_free_path_along_best_axis_1e-16_ohm_m2": 11.1, "resistivity_times_mean_free_path_along_worst_axis_1e-16_ohm_m2": 12.6}, "ground_state": {"method": "r²SCAN", "program": "dft", "energy_above_hull_meV_per_atom": 13, "magnetic_order": "none"}, "notes_on_the_results": {"notes": ["The plasma frequency is 6.53 eV in the ab plane and 6.99 along c, with a root mean square of 6.68. On their own k-mesh, these sums have 0.43 states per eV and atom at the Fermi level.", "The resistivity times λ is 12.6 × 10⁻¹⁶ Ω m² in the ab plane and 11.1 along c, with a harmonic mean of 12.0."]}, "run_times": {"this_property": ["r²SCAN single point with band energies, 6 runs (4 atoms, 432 k-points): from 9 s (bands at 80 k-points) to 24 s (bands at 320 k-points) on 4 vCPUs (AMD EPYC), summing to 1.7 min.", "r²SCAN single point with band energies (4 atoms, 432 k-points, bands at 1,210 k-points): 14 s on 16 vCPUs (AMD EPYC).", "BoltzTraP2, band interpolation and Boltzmann transport, 4 runs (4 atoms, 4 bands): from 8 s (196 irreducible k-points) to 16 s (1,210 irreducible k-points) on 4 vCPUs (Intel Xeon), summing to 44 s.", "Together these used 14 vCPU-minutes."]}}